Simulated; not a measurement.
{"formula": "AgAu4Zn3", "space_group": "I4/mmm", "property": "relaxed structure and formation energy", "method": {"name": "r²SCAN", "program": "dft", "known_error": "On alloys and other crystals with few anions or none in our tests, it missed measured formation enthalpies by 0.05 eV per atom and volumes by 1.5% on average. Its competing phases and elements may have used any of our builds. Put on one zero, their energies agreed within 0.13 meV per atom in nine of ten, but about one magnetic run in fifty ended in another state."}, "notes": ["A learned potential took the relaxation's first steps, and DFT finished it. No distortion of lower symmetry was looked for, except any that an order of spins or orbitals brings, so the crystal may be unstable against one.", "The values with spin–orbit coupling rest on a further run, with no atom moved. All the others leave it out.", "The hull is built from a list of measured and predicted phases of these elements, in the same method. Most of those were relaxed by a learned potential and then loosely by DFT, which in a few left the potential's cell as it was.", "In our tests the cohesive energies of 22 transition metals missed by 0.4 eV per atom on average, and a compound carries its elements' errors in proportion.", "The states at the Fermi level are averaged over about 0.1 eV.", "A label such as Zn1 counts that element's sites, in the structure's order.", "The formation energy is relative to fcc Ag, fcc Au and hcp Zn.", "Our list of phases has no other structure of this formula, so none was compared."], "values": {"formation_energy_eV_per_atom": -0.18, "energy_above_hull_meV_per_atom": 16, "cohesive_energy_eV_per_atom": 2.8, "band_gap_eV": 0.0, "states_at_fermi_level_per_eV_per_atom": 0.23, "unenhanced_sommerfeld_coefficient_mJ_per_K2_per_mol_of_atoms": 0.53, "density_g_per_cm3": 14.07, "volume_Å3_per_atom": 16.1, "magnetic_order": "none", "formation_energy_with_spin_orbit_eV_per_atom": -0.187, "band_gap_with_spin_orbit_eV": 0.0, "states_at_fermi_level_with_spin_orbit_per_eV_per_atom": 0.23, "dimensions_of_bonding": 3, "is_polar": false, "nearest_neighbours_Å": {"Au–Zn": 2.7, "Ag–Au": 2.85}, "neighbours": {"Ag": "8 Au at 2.85 Å and 4 Zn at 2.98 Å [cuboctahedron]", "Au": "6 Zn (2 at 2.70, 2 at 2.73 and 2 at 2.85 Å), 2 Ag at 2.85 Å and 4 Au at 2.98 Å [cuboctahedron]", "Zn1": "8 Au at 2.85 Å and 4 Ag at 2.98 Å [cuboctahedron]", "Zn2": "8 Au (4 at 2.70 and 4 at 2.73 Å) and 4 Zn at 2.98 Å [cuboctahedron]"}, "lowest_mixture_of_other_formulas": [{"formula": "AgAu2Zn", "space_group": "P4/mmm", "share_of_atoms": 0.5, "formation_energy_eV_per_atom": -0.162, "structure_is_by_analogy": true}, {"formula": "AuZn", "space_group": "P2_13", "share_of_atoms": 0.5, "formation_energy_eV_per_atom": -0.232, "structure_is_by_analogy": true}], "energy_above_that_mixture_meV_per_atom": 16}, "structure": {"cell": {"a": 4.212, "c": 14.52}, "sites": [["Ag", "2a", 0, 0, 0], ["Au", "8g", 0, 0.5, 0.1317], ["Zn", "2b", 0, 0, 0.5], ["Zn", "4e", 0, 0, 0.2482]], "relaxed_in": "r²SCAN", "before_relaxation": {"source": "a calculated one from the Alexandria database", "space_group": "I4/mmm", "cell": {"a": 4.298, "c": 14.479}, "sites": [["Ag", "2a", 0, 0, 0], ["Au", "8g", 0, 0.5, 0.1319], ["Zn", "2b", 0, 0, 0.5], ["Zn", "4e", 0, 0, 0.2482]]}}, "notes_on_the_results": {"notes": ["The AuZn in the mixture lies 10 meV per atom below a measured form, which is in space group Pm-3m (COD 1510322).", "The relaxed crystal is itself among the listed phases, one from Alexandria.", "No lower state came from starting with parallel spins."]}, "run_times": {"relaxation_and_ground_state": ["The learned potential PET-MAD, first guess at the structure, which DFT may not use (8 atoms): 14 s on 4 vCPUs (AMD EPYC).", "r²SCAN single point, 5 runs (8 atoms): from 9 s (243 k-points, light settings) to 13 s (800 k-points) on 4 vCPUs (AMD EPYC), summing to 57 s.", "r²SCAN relaxation (8 atoms, 400 k-points, 8 steps): 33 s on 4 vCPUs (AMD EPYC).", "r²SCAN relaxation (8 atoms, 800 k-points, 6 steps): 16 s on 16 vCPUs (AMD EPYC).", "r²SCAN single point with band energies (8 atoms, 400 k-points, bands at 172 k-points): 25 s on 4 vCPUs (AMD EPYC).", "r²SCAN single point with density of states (8 atoms, 147 k-points, 1,176-point k-mesh for the density of states): 15 s on 4 vCPUs (AMD EPYC).", "r²SCAN+SOC single point with density of states (8 atoms, 147 k-points, 1,176-point k-mesh for the density of states): 18 s on 16 vCPUs (AMD EPYC).", "Together these used 19 vCPU-minutes."]}}